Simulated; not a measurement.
{"formula": "Cu2CdSiTe2S2", "space_group": "Fmm2", "property": "lattice thermal conductivity", "of": {"temperature_K": 600}, "method": {"name": "the phonons' Boltzmann equation with three-phonon, four-phonon and isotope scattering, and wave-like tunnelling between branches, on forces from r²SCAN", "program": "The DFT code, phono3py 4.13 and FourPhonon 1.3, with our own scripts for the force constants", "known_error": "In our tests near 300 K, some in PBEsol, crystals that were too anharmonic for this method or had imaginary modes came out at 0.3 to 4 times the measured value."}, "notes": ["Te and S are ordered here on sites with like surroundings, over which a real sample may mix them at random. The conductivity is the ordered model's. Scattering by disorder is left out, so the disordered alloy's may be several times lower, above all where it mixes unlike masses.", "Wavevectors q are in the reciprocal axes of the conventional cell.", "The values leave out spin–orbit coupling.", "The remaining notes are on the crystal's structure and ground state.", "r²SCAN puts Cu's and Ag's filled d levels too high, so such a compound's gap is typically 0.6 to 1.1 eV too narrow, and can close."], "caution": "Some of these results are doubtful; see the notes after them.", "values": {"conductivity_W_per_m_K": null}, "structure": {"cell": {"a": 8.194, "b": 8.265, "c": 11.006}, "sites": [["Cu", "8b", 0.25, 0.25, 0], ["Cd", "4a", 0, 0, 0.2079], ["Si", "4a", 0, 0, 0.7114], ["Te", "8c", 0, 0.231, 0.859], ["S", "8d", 0.2143, 0, 0.5947]], "relaxed_in": "r²SCAN", "starting_structure": "a calculated one from the Open Quantum Materials Database"}, "ground_state": {"method": "r²SCAN", "program": "dft", "energy_above_hull_meV_per_atom": 77, "magnetic_order": "none"}, "notes_on_the_results": {"notes": ["The conductivity isn't settled, since at 600 K the calculated widths of its phonons are on average 8.6% of their frequencies, and we trust this perturbation theory only up to 8%. Without four-phonon scattering, whose calculated rates are unsure once they are so high, the mean width would be 5.6%. The fitted force constants give no imaginary phonon.", "The solution itself came to 1.12 W/(m K), as a mean over directions. That and the figures below may be far off, and count as no values. In our tests, crystals that were too anharmonic mostly came out at 0.4 to 0.9 times their measured conductivities, but CuI at 4 times. The force constants were fitted to the forces in 178 randomly displaced supercells, with Born charges found by perturbation theory with r²SCAN.", "By direction, the solution came to 1.25 W/(m K) along a, 1.19 along b and 0.93 along c.", "The heat capacity is 1.74 MJ/(m³ K). In displacements as large as classical thermal motion's, the cubic forces are 30% of the harmonic ones. The strongest bonds set that figure, which says little of a loosely held atom. Over all the modes, most of which carry little heat, the phonons' widths are on average 8.6% of their frequencies, and would be 5.6% without four-phonon scattering. Four-phonon collisions make 25% of the scattering of those that carry the heat.", "Half of the heat is carried by phonons below 28 cm⁻¹, and nine tenths below 61, in a spectrum that reaches 461 and whose widest gap runs from 287 to 356. Half is carried by free paths of over 30 nm, in modes that hold 0.37% of the heat capacity. Half is carried by phonons that are faster than 1.9 km/s, and half by those that live longer than 14 ps. These medians follow whichever modes still carry the heat, so more scattering can raise them.", "By frequency, in steps of 10 cm⁻¹ from zero, the shares of the heat are 5, 27, 26, 17, 8, 5, 4, 2 and 2%, with 4% above 90. By branch, counted from the lowest at each wavevector, the first 6 carry 32, 35, 18, 2, 4 and 3%, and the other 18 together 6%.", "These are the 8 modes with the largest shares of the heat on this mesh of 1,260 wavevectors, each with its number of equivalent wavevectors, its frequency, speed and lifetime, and their joint share: branch 2 at q = (0, 1/7, 0), ×2, 15 cm⁻¹, 2.5 km/s, 78 ps, 3.5%; branch 3 at q = (0, 0, 1/5), ×2, 24 cm⁻¹, 3.8 km/s, 31 ps, 3.3%; branch 1 at q = (1/9, 0, 0), ×2, 8 cm⁻¹, 1.7 km/s, 210 ps, 2.8%; branch 3 at q = (0, 1/7, 0), ×2, 26 cm⁻¹, 4.2 km/s, 22 ps, 2.7%; branch 1 at q = (1/9, 1/7, 0), ×4, 17 cm⁻¹, 2.3 km/s, 45 ps, 2.7%; branch 1 at q = (1/9, 1/7, 1/5), ×8, 16 cm⁻¹, 1.7 km/s, 42 ps, 2.6%; branch 3 at q = (1/9, 1/7, 0), ×4, 29 cm⁻¹, 3.7 km/s, 16 ps, 2.4%; branch 2 at q = (1/9, 0, 0), ×2, 12 cm⁻¹, 2.6 km/s, 66 ps, 2.3%. The modes nearest Γ also stand for the longer waves that the mesh misses, so their shares, and those of the lowest frequencies, depend on the mesh. The four-phonon rates are sampled at random, so the lifetime and share of a mode that is scattered mostly that way can be far off.", "It would be 35% higher without four-phonon scattering, the same with one isotope of each element, and the same by relaxation times, which treat every collision as resisting the flow. Tunnelling between modes gives 12% of it, or 0.14 W/(m K), which is left out of the shares of the heat above. Our own correction for the longest sound waves, which phono3py's mesh samples poorly, gives 15% of the conductivity. In grains of 100 nm, whose walls scatter every phonon, it is 0.81 W/(m K), or 72% as much. That includes 0.14 W/(m K) of tunnelling, which was calculated again with the walls' scattering added to the modes' widths. Of the heat in those grains, tunnelling aside, half is carried below 34 cm⁻¹ and nine tenths below 72, and the lowest three branches carry 79%. With tunnelling, the conductivity within such a grain is 0.94 W/(m K) along a, 0.84 along b and 0.64 along c. Tunnelling isn't calculated again for the mean values without four-phonon scattering and with one isotope of each element, but is held at 0.14 W/(m K).", "By the fitted force constants, the lowest optical mode at Γ is 45 cm⁻¹, with 41% of its kinetic energy on Cu, 26% on Te and 25% on Cd; and the lowest mode of the waves that double the cell, at the zone-boundary point q = (0, 1, 0), is 34 cm⁻¹, with 48% of its kinetic energy on Te and 48% on Cu. Under 40 cm⁻¹ the fit can be off by tens of cm⁻¹, and can hide a weak instability. A mode can be low because its atoms are heavy, so these shares needn't show which atom is held most loosely.", "At 600 K its phonons are strongly damped. Heat then also shifts their frequencies, which is left out, and can change the value by a third or more.", "A separate calculation of its harmonic spectrum, by frozen waves, found no imaginary mode at its own wavevectors."]}, "run_times": {"this_property": ["Drawing of randomly displaced supercells: 1 s on 4 vCPUs (AMD EPYC).", "r²SCAN single point, 98 runs: from 8 s (32 atoms, 12 k-points) to 19 s (40 atoms, 12 k-points) on 16 vCPUs (AMD EPYC), summing to 19 min.", "r²SCAN single point, 84 runs: from 12 s (24 atoms, 12 k-points) to 32 s (40 atoms, 6 k-points) on 4 vCPUs (AMD EPYC), summing to 29 min.", "r²SCAN DFPT permittivity and Born charges with their ground state (8 atoms, 200 k-points, further k-points of its own for the field's response): 69 s on 16 vCPUs (AMD EPYC).", "phono3py and FourPhonon, phonon Boltzmann transport with three-phonon scattering and randomly sampled four-phonon processes, after a fit of force constants to given forces (8 atoms, 1,260 three-phonon q-points): 3.2 min on 16 vCPUs (AMD EPYC).", "Together these used 8.3 vCPU-hours."]}}